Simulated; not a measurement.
{"material": "P6₃/mmc Ti₃AlC₂(0001) on I4/mcm TiSb₂(112)", "family": "joints between two conductors", "design": {"substrate": "TiSb2", "film": "Ti3AlC2", "fit": 1}, "method": "One abrupt interface between two stoichiometric slabs in vacuum, at 0 K, with the film strained to the substrate. Indices are on the axes of each space group's standard setting. Each crystal was relaxed beforehand in r²SCAN+rVV10 in VASP. The learned potential PET-MAD ranked its faces and endings, and with D3 chose the arrangement, and but for magnetic metals and some other magnets set the film's thinning and inner displacements and each slab's far face, which DFT holds as they are. r²SCAN+rVV10 in our DFT code (PAW, 480 eV, dipole correction) relaxed up to 6 Å on each side of the interface, and the same atoms of each slab alone, for up to three pairs of endings. The values are those of the pair with the highest work of separation less the cost of its two cuts, which is the potential's less what the bare slabs gain in DFT.", "check_against_measurements": {"summary": "The works were compared with published values for 30 pairs. The 6 pairs of solid elements, whose values rest on estimated surface energies, were 0.27 J/m² off (root mean square), but the 24 of a metal on a carbide, nitride or boride, mostly measured as liquid drops and then raised by 28% (the median by which the solid metals' calculated surface energies exceed their liquids' measured surface tensions), were 1.3 J/m² too high on average, and their differences hardly beat predicting none (1.15 against 1.26 J/m²). The work functions of 41 faces, nearly all of elements, were 0.31 eV off, and 0.11 eV too low on average. Works between other compounds, and the distance, are unchecked. About a fifth of the library was added after this comparison: most of its magnets, ordered alloys and semimetals, every crystal of over 24 atoms, and those with Pr, Nd or a noble gas.", "properties": {"work of separation": {"bar": "missed, with an error in a change of 1.18 J/m², against a bar of 0.45 and 1.44 for predicting no change", "least_change_taken_as_resolved": "1.45 J/m²"}, "contact potential": {"bar": "missed, with an error in a change of 0.41 eV, against a bar of 0.30 and 0.82 for predicting no change", "least_change_taken_as_resolved": "0.45 eV"}}}, "warnings": ["Nothing tests how far the two crystals would react in time, or whether this interface could be grown. Other faces, endings or oxygen contents can give very different values."], "substrate": {"formula": "TiSb2", "space_group": "I4/mcm", "lattice_lengths_A": [6.677, 6.677, 5.785], "face": "(112)", "cells_in_the_ending": 1, "outer_planes_before_relaxing": "Sb, Ti₂Sb₂ at 0.7 Å, Sb at 1.5 Å, Sb at 2.5 Å", "on_the_relaxed_bare_face": "each element's outermost atom lies at a depth of 0.0 Å for Sb and 0.9 Å for Ti", "bare_work_function_eV": 4.52}, "film": {"formula": "Ti3AlC2", "space_group": "P6_3/mmc", "lattice_lengths_A": [3.067, 3.067, 18.604], "face": "(0001)", "cells_in_the_ending": 1, "outer_planes_before_relaxing": "Ti, C at 1.1 Å, Ti at 2.4 Å", "on_the_relaxed_bare_face": "each element's outermost atom lies at a depth of 0.0 Å for Ti, 1.0 Å for C and 6.8 Å for Al", "note": "The lattice lengths are the unstrained crystal's, and the bare levels the strained film's.", "bare_work_function_eV": 4.61}, "fit": "6 cells of Ti₃AlC₂(0001) on 1 of TiSb₂(112), with [1-100] along [11-1], in 52.3 Å² and 102 atoms; the film is strained by +4.2% and +2.6% in the plane and −1.9% along its normal", "values": {"work_of_separation_J_per_m2": 3.34, "shortest_distance_across_A": 2.72, "contact_potential_eV": 0.09}, "standard_errors": {}, "definitions": {"work_of_separation_J_per_m2": "The energy to part the interface into two relaxed slabs, with the film still strained.", "shortest_distance_across_A": "The shortest distance between an atom of the substrate and one of the film.", "contact_potential_eV": "The film's work function less the substrate's, on the bare faces that join."}, "search": ["the learned potential PET-MAD, with D3's dispersion, relaxed 96 placings of 6 pairs of endings, and has a work of separation of 3.71 J/m² for this one", "TiSb₂ ends, before relaxing and in one cell of its face, in Sb, Ti₂Sb₂ at 0.7 Å, Sb at 1.5 Å, Sb at 2.5 Å", "Ti₃AlC₂ ends, before relaxing and in one cell of its face, in Ti, C at 1.1 Å, Ti at 2.4 Å"], "other_endings": ["in the same DFT with TiSb₂ ending in Sb, Sb at 1.0 Å, Ti₂Sb₂ at 1.7 Å, Sb at 2.5 Å, which ranks 0.20 J/m² behind: contact potential −0.06 eV and work of separation 3.20 J/m², with a bare work function of 4.68 eV for TiSb₂ and Ti–Sb nearest across (its joined cell's furthest atom, of Sb, moved 0.85 Å)", "in the same DFT with TiSb₂ ending in TiSb, Sb at 0.7 Å, Sb at 1.7 Å, Ti₂Sb₂ at 2.5 Å (the cut goes through a plane of Ti₂Sb₂, and leaves it partly filled, with TiSb), which ranks 0.69 J/m² behind: contact potential +0.34 eV and work of separation 2.65 J/m², with a bare work function of 4.28 eV for TiSb₂ and Ti–Sb nearest across (its joined cell's furthest atom, of Sb, moved 1.87 Å; less sure, for a rearranged joined cell)"], "bonding": "shortest distance across 2.72 Å (Ti–Sb, the film's atom first); contacts within 1.17 times their covalent radii and 0.7 Å of both atoms' shortest: Ti–Sb 19.1 per nm² at 2.72–3.22 Å, Ti–Ti 11.5 per nm² at 3.02–3.67 Å", "structure": {"cell_A": [[5.537, 0.0, 0.0], [0.0, 9.443, 0.0], [0.0, 0.0, 43.2]], "symbols": "Sb Ti Ti Sb Sb Sb Sb Ti Ti Sb Sb Sb Sb Ti Ti Sb Sb Sb Sb Ti Ti Sb Sb Sb Sb Ti Ti Sb Sb Sb Al Ti C Ti C Ti Al Ti C Ti C Ti Al Ti C Ti C Ti Al Ti C Ti C Ti Al Ti C Ti C Ti Al Ti C Ti C Ti Al Ti C Ti C Ti Al Ti C Ti C Ti Al Ti C Ti C Ti Al Ti C Ti C Ti Al Ti C Ti C Ti Al Ti C Ti C Ti", "substrate_atoms": 30, "positions_from_the_learned_potential_A": [[3.29, 2.36, 7.04], [4.29, 4.76, 7.96], [4.29, 9.41, 7.96], [1.45, 5.62, 7.68], [1.45, 8.54, 7.68], [0.39, 2.36, 8.41], [4.29, 7.08, 9.53], [0.26, 0.02, 10.3], [0.25, 4.7, 10.3], [3.01, 0.92, 10.3], [3.0, 3.8, 10.29], [1.8, 7.08, 11.0], [0.23, 2.36, 12.0], [1.76, 4.72, 12.75], [1.76, 0.0, 12.75], [4.53, 5.65, 12.75], [4.53, 8.52, 12.75], [3.29, 2.36, 13.51], [1.71, 7.08, 14.51], [3.26, 9.43, 15.25], [3.26, 4.73, 15.25], [0.47, 0.9, 15.13], [0.47, 3.81, 15.13], [4.8, 7.08, 16.07], [3.39, 2.36, 17.0], [4.88, 4.71, 17.61], [4.88, 0.01, 17.61], [2.13, 5.52, 17.96], [2.13, 8.65, 17.96], [0.79, 2.36, 18.09], [4.6, 7.08, 36.16], [0.89, 7.08, 33.95], [5.51, 8.65, 32.91], [4.59, 7.08, 31.64], [0.9, 7.08, 30.37], [5.51, 8.65, 29.34], [4.59, 7.07, 27.08], [5.51, 8.65, 24.82], [0.9, 7.08, 23.79], [4.61, 7.08, 22.52], [5.52, 8.62, 21.28], [0.92, 7.08, 20.17], [4.6, 0.78, 36.16], [0.89, 0.78, 33.95], [5.51, 2.35, 32.91], [4.59, 0.78, 31.64], [0.9, 0.78, 30.37], [5.51, 2.35, 29.34], [4.59, 0.78, 27.08], [5.51, 2.35, 24.82], [0.9, 0.78, 23.79], [4.59, 0.8, 22.52], [5.49, 2.35, 21.25], [0.88, 0.71, 20.25], [1.83, 8.65, 36.16], [3.66, 8.65, 33.95], [2.74, 0.78, 32.91], [1.82, 8.65, 31.64], [3.67, 8.65, 30.37], [2.74, 0.78, 29.34], [1.82, 8.65, 27.08], [2.74, 0.78, 24.82], [3.67, 8.65, 23.79], [1.82, 8.64, 22.53], [2.75, 0.8, 21.23], [3.67, 8.68, 20.28], [4.6, 3.93, 36.16], [0.89, 3.93, 33.95], [5.51, 5.5, 32.91], [4.59, 3.93, 31.64], [0.9, 3.93, 30.37], [5.51, 5.5, 29.34], [4.59, 3.93, 27.08], [5.51, 5.5, 24.82], [0.9, 3.93, 23.79], [4.58, 3.91, 22.52], [5.52, 5.53, 21.28], [0.88, 4.0, 20.25], [1.83, 2.35, 36.16], [3.66, 2.35, 33.95], [2.74, 3.93, 32.91], [1.82, 2.35, 31.64], [3.67, 2.35, 30.37], [2.74, 3.93, 29.34], [1.82, 2.35, 27.08], [2.74, 3.93, 24.82], [3.66, 2.35, 23.79], [1.83, 2.36, 22.5], [2.75, 3.9, 21.23], [3.68, 2.35, 20.11], [1.83, 5.5, 36.16], [3.66, 5.5, 33.95], [2.74, 7.07, 32.91], [1.82, 5.5, 31.64], [3.67, 5.5, 30.37], [2.74, 7.08, 29.34], [1.82, 5.5, 27.08], [2.74, 7.07, 24.82], [3.67, 5.5, 23.79], [1.82, 5.52, 22.53], [2.73, 7.08, 21.25], [3.67, 5.48, 20.28]], "relaxed_positions_A": [[3.29, 2.36, 7.04], [4.29, 4.76, 7.96], [4.29, 9.41, 7.96], [1.45, 5.62, 7.68], [1.45, 8.54, 7.68], [0.39, 2.36, 8.41], [4.29, 7.08, 9.53], [0.26, 0.02, 10.3], [0.25, 4.7, 10.3], [3.01, 0.92, 10.3], [3.0, 3.8, 10.29], [1.8, 7.08, 11.0], [0.23, 2.36, 12.0], [1.76, 4.72, 12.75], [1.76, 0.0, 12.75], [4.53, 5.65, 12.75], [4.53, 8.52, 12.75], [3.28, 2.36, 13.5], [1.68, 7.08, 14.49], [3.2, 9.44, 15.24], [3.2, 4.72, 15.24], [0.44, 0.91, 15.12], [0.44, 3.81, 15.12], [4.78, 7.08, 16.03], [3.32, 2.36, 17.0], [4.87, 4.73, 17.6], [4.87, -0.01, 17.6], [2.12, 5.56, 17.98], [2.12, 8.6, 17.98], [0.69, 2.36, 18.11], [4.64, 7.08, 36.21], [0.93, 7.08, 34.01], [5.55, 8.65, 32.96], [4.62, 7.08, 31.7], [0.94, 7.08, 30.43], [5.55, 8.65, 29.39], [4.63, 7.08, 27.13], [5.55, 8.65, 24.88], [0.94, 7.08, 23.84], [4.64, 7.08, 22.57], [5.55, 8.63, 21.31], [0.93, 7.08, 20.22], [4.64, 0.78, 36.21], [0.93, 0.78, 34.01], [5.55, 2.36, 32.96], [4.62, 0.78, 31.7], [0.94, 0.78, 30.43], [5.55, 2.36, 29.39], [4.63, 0.78, 27.13], [5.55, 2.36, 24.88], [0.94, 0.78, 23.84], [4.63, 0.8, 22.56], [5.54, 2.36, 21.29], [0.91, 0.72, 20.27], [1.87, 8.65, 36.21], [3.7, 8.65, 34.01], [2.78, 0.78, 32.96], [1.86, 8.65, 31.7], [3.71, 8.65, 30.43], [2.78, 0.78, 29.39], [1.86, 8.65, 27.13], [2.78, 0.78, 24.88], [3.71, 8.66, 23.84], [1.86, 8.64, 22.57], [2.79, 0.8, 21.25], [3.72, 8.67, 20.29], [4.64, 3.93, 36.21], [0.93, 3.93, 34.01], [5.55, 5.5, 32.96], [4.62, 3.93, 31.7], [0.94, 3.93, 30.43], [5.55, 5.51, 29.39], [4.63, 3.93, 27.13], [5.55, 5.5, 24.88], [0.94, 3.93, 23.84], [4.63, 3.92, 22.56], [5.55, 5.52, 21.31], [0.91, 4.0, 20.27], [1.87, 2.36, 36.21], [3.7, 2.36, 34.01], [2.78, 3.93, 32.96], [1.86, 2.36, 31.7], [3.71, 2.36, 30.43], [2.78, 3.93, 29.39], [1.86, 2.36, 27.13], [2.78, 3.93, 24.88], [3.71, 2.36, 23.83], [1.86, 2.36, 22.54], [2.79, 3.91, 21.25], [3.75, 2.36, 20.17], [1.87, 5.51, 36.21], [3.7, 5.51, 34.01], [2.78, 7.08, 32.96], [1.86, 5.51, 31.7], [3.71, 5.51, 30.43], [2.78, 7.08, 29.39], [1.86, 5.5, 27.13], [2.78, 7.08, 24.88], [3.71, 5.5, 23.84], [1.86, 5.51, 22.57], [2.77, 7.08, 21.27], [3.72, 5.48, 20.29]], "largest_force_eV_per_A": 0.016}, "run_times": ["structure search with the learned potential PET-MAD and D3 (102 atoms): 217 s on 16 vCPUs (Intel Xeon).", "r²SCAN+rVV10 relaxation of a slab in our DFT code, 7 runs (30 to 102 atoms): 33 to 271 s each on 16 vCPUs (AMD EPYC, Intel Xeon).", "r²SCAN+rVV10 single point of a slab in our DFT code, 7 runs (30 to 102 atoms): 21 to 229 s each on 16 vCPUs (AMD EPYC, Intel Xeon)."]}